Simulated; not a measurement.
{"formula": "HfPd6Pt", "space_group": "P4/mmm", "property": "electric field gradients and quadrupole couplings", "method": {"name": "r²SCAN", "program": "our DFT code", "known_error": "These runs use's own PAW data, which differ from the ground state's."}, "notes": ["The gradients are for atoms at rest. Vzz is the tensor's principal value of largest size. A coupling is the size of eQVzz/h, for the isotope's tabulated quadrupole moment Q (Stone, IAEA, INDC(NDS)-0833, 2021). A site's number counts its element's sites in the structure's order.", "Spin–orbit coupling is left out, which can move the gradients at and beside Hf and Pt. In our tests it moved some heavy elements' by next to nothing, and Bi's in Bi₂Se₃ by over half.", "We haven't compared a gradient at Pt with measurement, so the known error doesn't cover it."], "caution": "Some of these results are doubtful; see the notes after them.", "values": {"sites": {"Hf": {"Vzz_1e21_V_per_m2": -7.58, "asymmetry": 0.0, "isotope": "177Hf", "quadrupole_coupling_size_MHz": 617, "highest_NQR_line_MHz": 132}, "Pd1": {"Vzz_1e21_V_per_m2": 9.79, "asymmetry": 0.25, "isotope": "105Pd", "quadrupole_coupling_size_MHz": 156, "highest_NQR_line_MHz": 46.3}, "Pd2": {"Vzz_1e21_V_per_m2": -2.59, "asymmetry": 0.79, "isotope": "105Pd", "quadrupole_coupling_size_MHz": 41.3, "highest_NQR_line_MHz": 11.3}, "Pt": {"Vzz_1e21_V_per_m2": -2.8, "asymmetry": 0.0, "Vzz_axis": "along c"}}}, "structure": {"cell": {"a": 5.568, "c": 3.981}, "sites": [["Hf", "1a", 0, 0, 0], ["Pd", "2f", 0, 0.5, 0], ["Pd", "4k", 0.2494, 0.2494, 0.5], ["Pt", "1c", 0.5, 0.5, 0]], "relaxed_in": "r²SCAN", "starting_structure": "a calculated one from the Alexandria database"}, "ground_state": {"method": "r²SCAN", "program": "our DFT code", "energy_above_hull_meV_per_atom": 61, "magnetic_order": "none"}, "notes_on_the_results": {"notes": ["By Löwdin's projections in our DFT code, Pt's d orbitals hold 9.07 electrons, and dxy + dx²−y² − (dxz + dyz)/2 − dz² is −0.09, with z along the axis of Vzz. These counts move charge from anions to cations, so they compare only between sites with like neighbours, and to about 0.03 electron. A positive imbalance makes Vzz more positive, but uneven p orbitals, which aren't counted, often outweigh it.", "The gradient at Pd1, Pd2 and Pt is what is left of large parts that cancel. In our repeats of gradients over 0.3 × 10²¹ V/m² that passed our other checks, our DFT code's and VASP's sizes differed by over a quarter at 3 of 36 sites of Pd.", "At Hf, Pd1 and Pd2, a coarser mesh of k-points may change the gradient by up to a quarter, or by 0.04 × 10²¹ V/m² where it is small."]}, "run_times": {"this_property": ["Our DFT code, r²SCAN single point with electric field gradients (8 atoms, 3,146 k-points): 2.0 min on 4 vCPUs (Intel Xeon).", "Our DFT code, r²SCAN single point with electric field gradients on a coarser k-mesh as a check (8 atoms, 1,408 k-points): 60 s on 4 vCPUs (Intel Xeon).", "Our DFT code, r²SCAN single point (8 atoms, 700 k-points): 34 s on 4 vCPUs (Intel Xeon).", "Together these used 14 vCPU-minutes."]}}